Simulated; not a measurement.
{"formula": "Sr3Mg4Au4", "space_group": "Immm", "property": "orbital make-up of the electronic states", "method": {"name": "r²SCAN, with Löwdin's projections of the states", "program": "our DFT code", "known_error": "In our tests on 61 crystals, our DFT code and VASP agreed within 0.05 eV on a centre and 1 point on a share nine times in ten, but another choice of orbitals often changes a share by 10 to 60% of itself, and typically moves a centre by 0.1 eV, or by 0.3 for an early metal's d and 0.7 for a metal's p."}, "notes": ["Our DFT code projects the states on free atoms' orbitals, made orthogonal by Löwdin's method, and our own script averages over energy, so counts and shares are approximate.", "A shell's centre is the mean energy of the middle 80% of its filled states, over all its element's atoms, and its marks are the means around their 10% and 90% points. Its count includes its share of the bonds, so a formally empty shell has one too.", "Energies are from the Fermi level, and states are counted down to −12 eV. A shell may have gaps between its marks, so its centre is a mean and needn't be a level. Weight in a distant band can pull a mark far out, and the centre too.", "Densities of states are of both spins, and are converged to about 5%, except beside narrow peaks and in dips. Those at the Fermi level are averaged over about 0.1 eV, so beside a steep edge they take in its tail.", "The empty d shell of Sr is projected on for the shares, and not for the counts.", "The d shell of Sr is wide enough to take in part of the neighbours' states, so its weight at the Fermi level can be too high.", "These states are calculated without spin–orbit coupling, which would split Au 5d."], "caution": "Some of these results are doubtful; see the notes after them.", "values": {"filled_shells": {"Au 5d": {"electrons_per_atom": 9.9, "centre_eV": -4.9, "lower_mark_eV": -5.3, "upper_mark_eV": -4.5}}, "states_at_the_fermi_level_per_eV_per_atom": 0.42, "mean_states_per_eV_per_atom_in_ranges_from_the_fermi_level": {"−1.5 to 0 eV": 0.36, "−0.3 to 0 eV": 0.38, "0 to 0.3 eV": 0.49, "0 to 1.5 eV": 0.56}, "shares_at_the_fermi_level_percent": {"Sr 4d": 38, "Au 5d": 3, "the rest": 60}, "states_at_the_fermi_level_per_eV_per_atom_of_its_element": {"Sr 4d": 0.58, "Au 5d": 0.032}}, "structure": {"cell": {"a": 4.369, "b": 8.229, "c": 15.312}, "sites": [["Sr", "2a", 0, 0, 0], ["Sr", "4j", 0.5, 0, 0.3824], ["Mg", "8l", 0, 0.3084, 0.3223], ["Au", "4h", 0, 0.2035, 0.5], ["Au", "4i", 0, 0, 0.2254]], "relaxed_in": "r²SCAN", "starting_structure": "a calculated one from the Alexandria database"}, "ground_state": {"method": "r²SCAN", "program": "our DFT code", "energy_above_hull_meV_per_atom": 3, "magnetic_order": "none"}, "notes_on_the_results": {"notes": ["Within 1.5 eV of the Fermi level the density of states, per eV and atom and averaged over about 0.1 eV, is highest (0.68) at +0.70 eV. Within 1.5 eV of the Fermi level it is lowest (0.28) at the lower end of that range.", "The rest of the states lies in shells that aren't named, such as most elements' outer s, or in no orbital, as between the atoms. At the Fermi level it is so large that the named shells are a poor description. Most metals' empty p shells aren't projected on, so their neighbours' counts and shares take in part of that weight."]}, "run_times": {"this_property": ["Our DFT code, r²SCAN single point with density of states, 2 runs (11 atoms, 9×9×9 k-mesh, 16×16×16 k-mesh for the density of states): 70 to 86 s each on 16 vCPUs (AMD EPYC).", "Of these, the runs added for the analysis of the shells (methods run: r²SCAN) used 23 vCPU-minutes.", "Of these, the runs added for the analysis of the Fermi level (methods run: r²SCAN) used 19 vCPU-minutes.", "A calculation may also rest on runs that weren't added for it."]}}